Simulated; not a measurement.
{"formula": "RbVO(P2O7)", "space_group": "P2_1/c", "property": "point defect", "of": {"defect": "Si on V's site"}, "method": {"name": "r²SCAN supercell at one k-point, searched from several starting structures in PBEsol, corrected for its size, and set against HSE06's band edges", "program": "VASP 6.6.1, with our DFT code for the band edges and the permittivity, and pydefect 0.10.1 for the correction", "known_error": "Twenty-four acceptors' levels were 0.26 eV from measured ones on average, and mostly too deep; formation energies were 0.5 eV off for Schottky and Frenkel pairs, nearly all in halides, and a like calculation of neutral oxygen vacancies was 0.8 eV off."}, "notes": ["Charges from +1 to −1 were calculated, in a supercell of 96 atoms whose images lie 9.4 Å apart. There, at one mean-value k-point, away from Γ, VASP relaxed nine defect structures with PBEsol, and then, with r²SCAN, the best at each charge that the defect held. A relaxation stops, often at its first step in the second functional, once it is predicted to gain under 4 meV more in the first or 8 meV in the second, and that gain is counted. One that runs out of steps may have up to 50 meV left. The size correction (after Kumagai and Oba) uses a static permittivity of 5.5 to 11.6 by axis.", "This Si has no valence electron left to give once the defect's charge is −1, so at +1 the further holes are on the host's atoms. Only the nearest neighbours are listed, so longer bonds may be left out.", "The remaining notes are on the crystal's structure and ground state.", "In our tests on thirteen oxides of pentavalent V, the gap in r²SCAN was from 13% narrower than the measured one to 30% wider, and more often wider."], "caution": "Some of these results are doubtful; see the notes after them.", "values": {"stable_charges": null, "transition_levels": null}, "structure": {"cell": {"a": 4.694, "b": 9.078, "c": 16.617, "beta": 91.62}, "sites": [["Rb", "4e", 0.1487, 0.1654, 0.4187], ["V", "4e", 0.1033, 0.0851, 0.1656], ["P", "4e", 0.3515, 0.0879, 0.7416], ["P", "4e", 0.4077, 0.7043, 0.9002], ["O", "4e", 0.0356, 0.0229, 0.8981], ["O", "4e", 0.0958, -0.0185, 0.7415], ["O", "4e", 0.1615, 0.739, 0.3459], ["O", "4e", 0.2846, 0.253, 0.2554], ["O", "4e", 0.3501, 0.1825, 0.0922], ["O", "4e", 0.3201, 0.6427, 0.9781], ["O", "4e", 0.4141, 0.5335, 0.7003], ["O", "4e", 0.4647, 0.0686, 0.6516]], "relaxed_in": "r²SCAN", "starting_structure": "a measured one from the Crystallography Open Database"}, "ground_state": {"method": "r²SCAN", "program": "our DFT code", "energy_above_hull_meV_per_atom": 0, "magnetic_order": "none"}, "notes_on_the_results": {"notes": ["The band edges are HSE06's, by our DFT code, 3.5 eV apart. Aligned by the mean electrostatic potential, HSE06's valence-band top lies 0.79 eV below r²SCAN's, and its conduction-band bottom 0.54 eV above r²SCAN's, whose gap is 2.16 eV with the supercell's settings. Unless it is said below, a deep level stays put while those edges move, so its depth changes by that edge's shift.", "The defect's levels aren't settled, since at a charge of 0 a run didn't finish or didn't settle.", "The study goes on without counting those runs of the defect, so none of the numbers below is settled. As the Fermi level rises through the gap, the defect's charge goes from +1 to 0, then −1. (+1/0) lies 0.85 eV above the valence-band top and 2.64 eV below the conduction-band bottom. (0/−1) lies 2.49 eV above the valence-band top and 1.01 eV below the conduction-band bottom. A missing state could only deepen the acceptor level.", "At a charge of −1, it has 6 O at 1.73 to 1.85 Å, where V had 5 O at 1.57 to 1.92 Å, and lies 0.5 Å off the site, and one O atom has moved 1.0 Å off its site. At a charge of 0, with one unpaired electron and 87% of the atoms' spin on one O, it has 6 O at 1.71 to 1.86 Å, where V had 5 O at 1.57 to 1.92 Å, and lies 0.3 Å off the site. At a charge of +1, it has 6 O at 1.69 to 1.97 Å, where V had 5 O at 1.57 to 1.92 Å, and lies 0.5 Å off the site, and one O atom has moved 0.8 Å off its site, and two O have formed a bond of 1.52 Å.", "Formation energy, not settled: 2.04 eV with the Fermi level in mid-gap (1.19 eV at the valence-band top and 1.03 eV at the conduction-band bottom), under the conditions of growth that favour the defect most, with chemical potentials, counted from the elements at 0 K, of −6.86 eV for Si and −6.39 eV for V, in equilibrium with O₂ gas at 1000 K and 1 bar, solid SiO₂ from the Materials Project and solid Rb₂SiP₄O₁₃ from the Materials Project.", "At a charge of −1 the defect can capture a hole from the valence-band top, which frees 2.49 eV. Its luminescence isn't settled, since its levels aren't, so these numbers are only for information. The atoms then move, by 6.1 amu^½ Å in mass-weighted distance, and give 1.48 eV to phonons, so the emission peaks at 1.01 eV. Of that relaxation, 0.27 eV is the correction for the cell's size, mostly for the ions' polarisation beyond it. The motion and its forces are only those within the cell. By the forces that set off that motion, the phonons' mean energy is 35 meV, and so the Huang–Rhys factor is 42. That makes the band 0.53 eV wide at half its height in the cold, and 0.70 eV at 300 K. The two states' parabolas cross 0.17 eV up, which is the classical barrier to capture without light. Any error in HSE06's gap passes into these energies.", "At a charge of 0 and −1 at least one starting structure didn't settle, or rearranged the whole cell, and is left out.", "The remaining notes are on the crystal's structure and ground state.", "Learned potentials relaxed some other structures of this formula and put them higher, and DFT didn't calculate them, so one may still be lower."]}, "run_times": {"this_property": ["Our DFT code, r²SCAN single point (48 atoms, 16 k-points): 8 s on 16 vCPUs (AMD EPYC).", "Our DFT code, HSE06 single point (48 atoms, 20 k-points): 4.3 min on 32 vCPUs (Intel Xeon).", "Our DFT code, r²SCAN single point with band energies (48 atoms, 30 k-points, bands at 4 k-points): 14 s on 16 vCPUs (AMD EPYC).", "Our DFT code, r²SCAN DFPT Γ-point phonons, permittivity and Born charges with their ground state (48 atoms, 30 k-points, further k-points of its own for the field's response): 4.4 min on 16 vCPUs (AMD EPYC).", "pydefect, finite-size charge corrections, 7 runs: 2 to 3 s each on 4 vCPUs (AMD EPYC), summing to 19 s.", "Its runs, timed or not, include those on the perfect crystal, and any on an element, but not those behind its hull of competing phases."]}}